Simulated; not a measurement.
{"formula": "CaMnFeSi2", "space_group": "I-4m2", "property": "Bader charges", "method": {"name": "r²SCAN, with Bader's analysis of the density", "program": "our DFT code", "known_error": "In our tests on over 100 crystals, our DFT code's and VASP's mean charges of an element differed by 0.01 e in the median, and by about 0.3 e at most, in perchlorates, where our DFT code's match a calculation with all the electrons."}, "notes": ["A Bader charge is not an oxidation state: in a salt it's usually smaller, and in an alloy it also counts how the atoms share the space.", "Our own script averages the atoms' charges, and gives any maximum of the density on a bond between two like atoms of a non-metal or metalloid to those atoms.", "Electrons between the atoms, as in an electride, count as an atom's unless the density has a maximum there.", "The remaining notes are on the crystal's structure and ground state.", "r²SCAN puts the magnetic metals Cr, Fe and Co too low in energy beside many of their compounds, so one that has been made can seem unstable, most of all where that element is among its competing phases.", "r²SCAN can give a metal moments that are too large, or that the real one lacks, and can choose the wrong order."], "caution": "The crystal's structure or ground state is in some doubt; see the notes after the results.", "structure": {"cell": {"a": 3.95, "c": 10.498}, "sites": [["Ca", "2a", 0, 0, 0], ["Mn", "2c", 0, 0.5, 0.25], ["Fe", "2d", 0, 0.5, 0.75], ["Si", "4e", 0, 0, 0.3815]], "relaxed_in": "r²SCAN", "starting_structure": "a calculated one from the Alexandria database"}, "values": {"mean_charges_e": {"Ca": 1.37, "Mn": 0.32, "Fe": -0.01, "Si": -0.84}, "mean_basin_volumes_Å3": {"Ca": 12.7, "Mn": 13.6, "Fe": 14.5, "Si": 20.5}}, "ground_state": {"method": "r²SCAN", "program": "our DFT code", "energy_above_hull_meV_per_atom": 61, "magnetic_order": "antiferromagnetic"}, "notes_on_the_results": {"notes": ["The remaining notes are on the crystal's structure and ground state.", "In its magnetic order, a distortion strains the crystal by up to 0.6% and shifts atoms by up to 0.03 Å, which is averaged out in the structure that is given."]}, "run_times": {"this_property": ["Our DFT code, r²SCAN single point with Bader charges (20 atoms, 400 k-points, spin-polarised): 83 s on 16 vCPUs (AMD EPYC)."]}}